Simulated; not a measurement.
{"formula": "LaBiSe", "space_group": "I4/mmm", "property": "band gap", "method": {"name": "HSE06, without phonons or spin–orbit coupling, but for the values that name the coupling", "program": "dft", "known_error": "In our tests HSE06 closed several narrow gaps, of up to 0.3 eV, and an optical one of 0.75 eV. A zero can also be false where the real crystal has a lower symmetry."}, "notes": ["The calculation keeps the crystal's symmetry, so it could miss a gap that needs orbitals or charges to order, or atoms to pair."], "structure": {"cell": {"a": 4.348, "c": 18.645}, "sites": [["La", "4e", 0, 0, 0.1523], ["Bi", "4c", 0, 0.5, 0], ["Se", "4e", 0, 0, 0.3147]], "relaxed_in": "r²SCAN+rVV10", "starting_structure": "a calculated one from the Alexandria database"}, "values": {"band_gap_eV": 0.0, "band_gap_with_spin_orbit_eV": 0.0}, "ground_state": {"method": "r²SCAN+rVV10", "program": "dft", "energy_above_hull_meV_per_atom": 19, "band_gap_eV": 0.0, "band_gap_with_spin_orbit_eV": 0.0, "magnetic_order": "none"}, "notes_on_the_results": {"notes": ["The valence and conduction bands overlap, by at least 0.25 eV.", "When HSE06 is made self-consistent with spin–orbit coupling, any gap is still under 0.05 eV.", "The remaining notes are on the crystal's structure and ground state.", "The crystal lies 19 meV per atom above another structure of this formula, one from OQMD in space group P4/nmm.", "Spin–orbit coupling takes the ground state's density of states at the Fermi level from 0.09 to 0.13 per eV per atom."]}, "run_times": {"this_property": ["HSE06 single point with band energies (6 atoms, 72 k-points, bands at 9 k-points): 16 s on 16 vCPUs (AMD EPYC).", "HSE06+SOC single point with band energies (6 atoms, 72 k-points, bands at 3 k-points): 2.3 min on 16 vCPUs (AMD EPYC).", "Together these used 41 vCPU-minutes."]}}